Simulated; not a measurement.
{"formula": "Sr2GeO4", "space_group": "I4/mmm", "property": "lattice thermal conductivity", "of": {"temperature_K": 300}, "method": {"name": "the phonons' Boltzmann equation with three-phonon, four-phonon and isotope scattering, and wave-like tunnelling between branches, on forces from r²SCAN", "program": "The DFT code, phono3py 4.13 and FourPhonon 1.3, with our own scripts for the force constants", "known_error": "In our test of r²SCAN near 300 K on 44 crystals that are bonded in three dimensions, it lay typically 13% above single crystals' measured values and 50% above polycrystals', and one in ten was off by a factor of 2."}, "notes": ["The crystal is taken as perfectly ordered, and any mixing of its elements on one kind of site, as in a solid solution, would usually lower the conductivity, and greatly if their masses differ widely.", "The conductivity is a mean over directions, for the perfect lattice as it is at 0 K, whether or not that survives to this temperature.", "The force constants were fitted to the forces in 98 randomly displaced supercells, with Born charges found by perturbation theory with r²SCAN.", "The strongest bonds set the cubic forces' share, which says little of a loosely held atom.", "The carriers' medians are weighted by the heat that each mode carries, and that of the free path needn't be the product of the other two. These medians follow whichever modes still carry the heat, so more scattering can raise them.", "Branches are counted from the lowest at each wavevector.", "The phonons' mesh has 1,690 wavevectors, and a listed mode's share of the heat is that of all its equivalent wavevectors together. The modes nearest Γ also stand for the longer waves that the mesh misses, so their shares, and those of the lowest frequencies, depend on the mesh.", "Tunnelling between branches is in the conductivity, and is left out of the shares of the heat and of the medians.", "An element's sites are numbered in the order in which the structure lists them.", "Wavevectors q are in the reciprocal axes of the conventional cell.", "The remaining notes are on the crystal's structure and ground state.", "The gap in r²SCAN is typically 20 to 30% too narrow, by our tests."], "values": {"conductivity_W_per_m_K": 9.6, "conductivity_by_axis_W_per_m_K": {"a": 10, "b": 10, "c": 8.4}, "isotopically_pure_conductivity_W_per_m_K": 9.7, "conductivity_in_100_nm_grains_W_per_m_K": 6.1, "conductivity_by_axis_within_one_100_nm_grain_W_per_m_K": {"a": 6.8, "b": 6.8, "c": 4.7}, "frequency_below_which_heat_is_carried_in_100_nm_grains_cm-1": {"50%": 105, "90%": 365}, "percent_of_heat_by_the_lowest_three_branches_in_100_nm_grains": 60, "lattice_thermal_diffusivity_mm2_per_s": 3.7, "isochoric_heat_capacity_MJ_per_m3_K": 2.59, "heat_carriers": {"median_free_path_nm": 46, "median_speed_km_per_s": 3.5, "median_lifetime_ps": 12, "percent_of_heat_capacity_that_carries_half_the_heat": 1.0}, "frequency_below_which_heat_is_carried_cm-1": {"50%": 77, "90%": 280}, "percent_of_heat_by_frequency_cm-1": {"0 to 50": 27, "50 to 100": 37, "100 to 150": 13, "150 to 200": 6, "200 to 250": 5, "250 to 300": 3, "300 to 350": 2, "350 to 400": 3, "over 400": 4}, "percent_of_heat_by_branch": {"1": 24, "2": 25, "3": 25, "4": 2, "5": 5, "6": 1, "7 to 21": 18}, "modes_that_carry_the_most_heat": [{"branch": 3, "at": "q = (1/13, 0, 1/5)", "equivalent_wavevectors": 8, "frequency_cm-1": 55, "speed_km_per_s": 6.2, "lifetime_ps": 35, "percent_of_heat": 5.0}, {"branch": 3, "at": "q = (1/13, 0, 0)", "equivalent_wavevectors": 4, "frequency_cm-1": 42, "speed_km_per_s": 6.2, "lifetime_ps": 36, "percent_of_heat": 3.2}, {"branch": 2, "at": "q = (1/13, 0, 1/5)", "equivalent_wavevectors": 8, "frequency_cm-1": 34, "speed_km_per_s": 3.9, "lifetime_ps": 56, "percent_of_heat": 3.1}, {"branch": 2, "at": "q = (1/13, 0, 0)", "equivalent_wavevectors": 4, "frequency_cm-1": 28, "speed_km_per_s": 4.1, "lifetime_ps": 79, "percent_of_heat": 3.1}, {"branch": 1, "at": "q = (1/13, 0, 0)", "equivalent_wavevectors": 4, "frequency_cm-1": 24, "speed_km_per_s": 3.6, "lifetime_ps": 95, "percent_of_heat": 2.9}, {"branch": 3, "at": "q = (1/13, 1/13, 1/5)", "equivalent_wavevectors": 8, "frequency_cm-1": 70, "speed_km_per_s": 6.1, "lifetime_ps": 18, "percent_of_heat": 2.2}, {"branch": 2, "at": "q = (0, 0, 1/5)", "equivalent_wavevectors": 2, "frequency_cm-1": 19, "speed_km_per_s": 3.5, "lifetime_ps": 190, "percent_of_heat": 2.0}, {"branch": 1, "at": "q = (0, 0, 1/5)", "equivalent_wavevectors": 2, "frequency_cm-1": 19, "speed_km_per_s": 3.5, "lifetime_ps": 190, "percent_of_heat": 2.0}], "heat_capacity_weighted_anharmonic_linewidth_percent_of_frequency": 2.2, "cubic_forces_at_classical_thermal_displacements_percent_of_harmonic": 14, "four_phonon_percent_of_heat_carrying_phonons_scattering": 5, "tunnelling_percent_of_conductivity": 3}, "structure": {"cell": {"a": 3.835, "c": 12.348}, "sites": [["Sr", "4e", 0, 0, 0.3557], ["Ge", "2a", 0, 0, 0], ["O", "4c", 0, 0.5, 0], ["O", "4e", 0, 0, 0.1536]], "relaxed_in": "r²SCAN", "starting_structure": "a calculated one from the Open Quantum Materials Database"}, "ground_state": {"method": "r²SCAN", "program": "dft", "energy_above_hull_meV_per_atom": 75, "magnetic_order": "none"}, "notes_on_the_results": {"notes": ["The conductivity would be 5% higher without four-phonon scattering, and 1% lower in the relaxation-time approximation.", "Our own correction for the longest sound waves, which phono3py's mesh samples poorly, gives 12% of the conductivity.", "The grains' walls are taken to scatter every phonon. The conductivity in grains includes 0.31 W/(m K) of tunnelling, which was calculated again with the walls' scattering added to the modes' widths. The values by axis within one grain include tunnelling.", "Tunnelling isn't calculated again for the mean values without four-phonon scattering and with one isotope of each element, but is held at 0.31 W/(m K).", "By the fitted force constants, the lowest optical mode at Γ is 131 cm⁻¹, moving the atoms mostly perpendicular to c, with 100% of its kinetic energy on Sr; and the lowest mode of the waves that double the cell, at the zone-boundary point q = (0, 0, 1), is 70 cm⁻¹, moving the atoms mostly perpendicular to c, with 52% of its kinetic energy on Sr, 28% on Ge and 20% on O (12% on O1). A mode can be low because its atoms are heavy, so these shares needn't show which atom is held most loosely.", "A separate calculation of its harmonic spectrum, by frozen waves, found no imaginary mode at its own wavevectors.", "The remaining notes are on the crystal's structure and ground state.", "The crystal lies 75 meV per atom above another structure of this formula, one from the Materials Project in space group Pna2_1."]}, "run_times": {"this_property": ["Drawing of randomly displaced supercells: 1 s on 4 vCPUs (Intel Xeon).", "r²SCAN single point, 102 runs: from 9 s (21 atoms, 12 k-points) to 32 s (35 atoms, 12 k-points) on 4 vCPUs (Intel Xeon), summing to 29 min.", "r²SCAN DFPT permittivity and Born charges with their ground state (7 atoms, 100 k-points, further k-points of its own for the field's response): 18 s on 4 vCPUs (Intel Xeon).", "phono3py and FourPhonon, phonon Boltzmann transport with three-phonon scattering and randomly sampled four-phonon processes, after a fit of force constants to given forces (7 atoms, 1,690 three-phonon q-points): 3.6 min on 16 vCPUs (Intel Xeon).", "Together these used 2.9 vCPU-hours."]}}